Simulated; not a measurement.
{"formula": "NaInO2", "space_group": "R-3m", "property": "the gap and the moments in a hybrid functional", "method": {"name": "a hybrid functional, starting from the crystal as relaxed in r²SCAN", "program": "dft", "settings": {"hybrid": "B3LYP"}, "run_in": "B3LYP", "as_run": ["The DFT code calculated the crystal as relaxed in r²SCAN, with no atom moved, in B3LYP, which has 20% exact exchange at every range, with parameters fitted to molecules."], "in_general": "Bands and any moments are made self-consistent in the hybrid from the ground state's magnetic order, with atoms held and without spin–orbit coupling. The less a crystal screens, the more exact exchange it needs. In our tests against 125 nonmagnetic solids' measured gaps, HSE06 was mostly nearer where PBE0 gave under 5 eV, which averaged 0.5 too wide. PBE0 was nearer above. Beyond 6.5 eV both fell short. The DFT code gives the levels and the moments, and our own scripts find the band edges among them."}, "notes": ["The DFT code calculated the crystal as relaxed in r²SCAN, with no atom moved, in B3LYP, which has 20% exact exchange at every range, with parameters fitted to molecules."], "structure": {"cell": {"a": 3.241, "c": 16.317}, "sites": [["Na", "3a", 0, 0, 0], ["In", "3b", 0, 0, 0.5], ["O", "6c", 0, 0, 0.2381]], "relaxed_in": "r²SCAN", "starting_structure": "a calculated one from the Materials Project"}, "values": {"band_gap_by_B3LYP_in_eV": 3.92}, "notes_on_the_results": {"notes": ["Band gap (B3LYP): 3.92 eV, indirect, from the zone-boundary point k = (0, 0, 1.5) to Γ. The least direct gap is 4.00 eV, at Γ. r²SCAN's own gap is 2.69 eV, and its least direct gap is 2.77 eV. Here k is in the reciprocal axes of the conventional cell."]}, "run_times": {"this_calculation": ["B3LYP single point with band energies (4 atoms, 196 k-points, bands at 3 k-points): 6 s on 16 vCPUs (AMD EPYC)."]}}